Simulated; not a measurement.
{"what": "Modifying a surface, as before an etch: added O, on Si₀.₅Ge₀.₅(100)-(2×1), with one Cl on each dimer atom", "coverage": "8 O atoms in the cell, which is 6.5 per nm², or 1 for each (1×1) cell of the unreconstructed face", "series": "The coverage changes, through 1, 2, 4, 8, 16 and 24 in the cell.", "method": "Plane-wave PAW DFT in our DFT code, with a smooth cutoff centred on 570 eV, a Γ-centred 3×3 mesh, a dipole correction, and Gaussian smearing of 0.02 eV, extrapolated to zero. Slabs and gases were relaxed in r²SCAN+rVV10. RPBE, rev-vdW-DF2 and HSE06 are single points on the r²SCAN+rVV10 structures and lattice, and of those only rev-vdW-DF2 has dispersion. The cell keeps the untreated lattice, so a modified layer can be strained. Energies have no zero-point, thermal or spin–orbit terms, and none is a barrier. Each slab's energy had a search for lower electronic states, spin-polarised ones included (a lighter one in HSE06). Each gas is the lowest of a few shapes, in each functional's own lowest spin, which needn't be the measured ground state.", "starting_surface": "Cl₈Ge₂₈H₁₆Si₂₈, over 122.5 Å². The slab was cut from the bulk crystal, with 7 atomic layers and an H-capped back. The lowest 2 layers and their H are held. The alloy is one random arrangement, with each layer half Ge and every dimer Si–Ge, whereas Ge gathers at a real face.", "search": "Basin hopping with short anneals, on the learned potentials PET-MAD-XS and PET-MAD-S (1.6), which have no spin, tried 6,739 structures, with the added atoms on the surface, in its bonds and beneath it. From the lowest, 200 more were tried on another learned potential. The lowest structures at a neighbouring coverage (after a further search) were also tried here, first on a learned potential. The structure shown was missed by this coverage's own search, and found by a further search from a neighbouring coverage's lowest. The surface's own atoms could move, but none was added or lost. A structure didn't count if a molecule had come off, if two like added atoms had bonded, if one lay among the held atoms, or if it stood over 6 Å above the starting top. In a rebuilt layer Si and Ge could change places, so its mean, and its step from a plain overlayer, can include that gain. DFT calculated 24 of them and relaxed 19, with PET-MAD-S choosing the optimiser's steps. The lowest in this cell needn't be the real surface's form, nor one that it can reach.", "known_errors": "This kind's check against measurements passed for structures, and missed for energies and levels. In r²SCAN+rVV10, 25 bond lengths of adatoms on metals, Si and Ge were off by a mean 1.3% (0.03 Å), and the commonest site was right in all 30 layers, though for I on Ni(100) the lowest structure was a rebuilt one, and not the measured overlayer. It overbound H, O, Cl and I on metals by a mean 12% of the bond to the free atom (0.41 eV in 14 cases, against a mark of 8%), and by 28% in the four with a halogen. On those 14, rev-vdW-DF2 erred by 12% and RPBE by 5%. They take the lowest calculated coverage, which can be below the measured one. In r²SCAN+rVV10, eight changes of a work function, ionisation energy or electron affinity were off by a mean 38% (0.51 eV, against a mark of 25%), and 11 of 12 measured signs were right. The largest error was 87% (2.6 eV), for O on diamond, where the search found a rebuilt layer that the real surface needn't have. No binding energy was checked on a semiconductor. Against nine measured enthalpies of reactions among main-group gases, the bare electronic energies were off by a mean 2% (0.16 eV) in r²SCAN+rVV10, 8% in RPBE, 5% in rev-vdW-DF2 and 2% in HSE06. Against four of tungsten's fluorides, which also lack spin–orbit coupling, r²SCAN+rVV10 overbound by a mean 7% (0.9 eV). Removal energies haven't been checked against measurements, and aren't etch rates. They can jump by several eV between coverages, with how well the hole heals. Of about 1,600 whose remaining atoms another calculation also reached, a fifth were over 10% lower with the rest in its lowest known form. RPBE's removal energies can be far below the others'. In one test each on Si, TiN and HfO₂, relaxing the slabs in RPBE at its own volume raised them by 1, 5 and 19% (up to 0.65 eV), which closed under a fifth of that difference. A second search, twice as hard and from another seed, ended over 0.05 eV a cell above or below the first in 3 of 78 plain overlayers, and in 33 of 76 rebuilt layers. Those 33 differed by a median 3% of the mean reaction energy (0.04 eV), and four by over 10%. On the same structures and one k-point, VASP differed from our DFT code by a mean 0.7% in both 173 reaction energies (0.01 eV) and 100 removal energies (0.03 eV). Lower structures can still have been missed. A rebuilt layer's shift of levels depends on the structure that its search ended in, which all the methods share. In 76 such layers a second search moved it by a mean 22% (0.24 eV) in r²SCAN+rVV10, and by up to 2 eV, with a change of sign. It moved 78 plain overlayers' shifts by a mean 4%, and seven of those by 0.05 to 0.5 eV.", "lowest_structure_in_r²SCAN+rVV10": "Back bonds broken in the cell: 21. Added atoms that lie beneath a neighbour: 2. Atoms other than H, N, O, S and halogens that lie over 1.2 Å from the starting places that they best match: 5 Ge (up to 5.2 Å) and 7 Si (up to 5.0 Å; 5 lifted by over 1.5 Å, and at most 3.4). With so many moved, another matching of the atoms could give far fewer broken and new bonds. New bonds among the surface's own atoms: 1 Si–Si, 5 Ge–Si and 6 Ge–Ge.", "reaction_energies_eV (negative is downhill)": [{"reaction": "1/2 O₂(g) → O(surface)", "mean_from_the_starting_surface": {"r²SCAN+rVV10": -4.12, "RPBE": -3.57, "rev-vdW-DF2": -3.99, "HSE06": -3.93}, "methods_on_its_sign": "they agree", "mean_from_4_to_8_in_the_cell": {"r²SCAN+rVV10": -4.39, "RPBE": -4.04, "rev-vdW-DF2": -4.34, "HSE06": -4.25}}, {"reaction": "O(g) → O(surface)", "mean_from_the_starting_surface": {"r²SCAN+rVV10": -6.96, "RPBE": -6.46, "rev-vdW-DF2": -7.07, "HSE06": -6.64}, "methods_on_its_sign": "they agree"}, {"reaction": "H₂O(g) → O(surface) + H₂(g)", "mean_from_the_starting_surface": {"r²SCAN+rVV10": -1.64, "RPBE": -1.21, "rev-vdW-DF2": -1.56, "HSE06": -1.31}, "methods_on_its_sign": "they agree"}], "taking_off_an_atom": {"about": "The energy to take one atom of the surface into the gas, alone or with ligands from within 5 Å. PET-MAD-S ranked up to 12 unlike atoms that have enough within that reach, mostly with only their own and the nearest others, and DFT relaxed what the easiest of those left behind. That had no further search, so each value is an upper bound on its reaction's energy in this cell. A lone atom was taken from a modified site. Bonds and moves are net changes, since a like atom can drop into the hole. Only these products were tried.", "from_this_surface": [{"leaves_as": "SiCl₂(g)", "its_unpaired_electrons_in_r²SCAN+rVV10": 0, "energy_eV": {"r²SCAN+rVV10": 3.56, "RPBE": 2.08, "rev-vdW-DF2": 3.03, "HSE06": 3.0}, "methods_on_the_sign": "they agree", "bonds_cut": {"Ge–Si": 1, "Si–O": 1}, "net_bonds_gained_by_the_rest": {"Ge–O": 1}, "its_ligands": "It had 2 of its 2 ligands already.", "atoms_tried": 6, "largest_move_of_the_rest_Å": 1.77}, {"leaves_as": "SiO(g)", "its_unpaired_electrons_in_r²SCAN+rVV10": 0, "energy_eV": {"r²SCAN+rVV10": 4.16, "RPBE": 2.79, "rev-vdW-DF2": 3.55, "HSE06": 3.77}, "methods_on_the_sign": "they agree", "bonds_cut": {"Ge–Si": 1, "Si–Cl": 2, "Si–O": 1}, "net_bonds_gained_by_the_rest": {"Ge–Cl": 1, "Si–Cl": 1}, "its_ligands": "It had 1 of its 1 ligand already.", "atoms_tried": 6, "largest_move_of_the_rest_Å": 4.3}], "from_the_starting_surface": [{"leaves_as": "SiCl(g)", "its_unpaired_electrons_in_r²SCAN+rVV10": 1, "energy_eV": {"r²SCAN+rVV10": 5.52, "RPBE": 4.19, "rev-vdW-DF2": 4.82, "HSE06": 5.25}, "methods_on_the_sign": "they agree", "bonds_cut": {"Ge–Si": 3}, "its_ligands": "It had 1 of its 1 ligand already.", "atoms_tried": 5, "largest_move_of_the_rest_Å": 1.07, "with_the_rest_in_its_lowest_known_form": {"about": "Another calculation reached a lower structure of the remaining atoms, from another starting surface on the same held atoms. Getting there from this one may take several hops, which weren't calculated.", "energy_eV": {"r²SCAN+rVV10": 4.73, "RPBE": 3.87, "rev-vdW-DF2": 4.17, "HSE06": 4.58}}}, {"leaves_as": "GeCl(g)", "its_unpaired_electrons_in_r²SCAN+rVV10": 1, "energy_eV": {"r²SCAN+rVV10": 5.09, "RPBE": 3.73, "rev-vdW-DF2": 4.45, "HSE06": 4.82}, "methods_on_the_sign": "they agree", "bonds_cut": {"Ge–Ge": 2, "Ge–Si": 1}, "its_ligands": "It had 1 of its 1 ligand already.", "atoms_tried": 6, "largest_move_of_the_rest_Å": 0.96, "with_the_rest_in_its_lowest_known_form": {"about": "Another calculation reached a lower structure of the remaining atoms, from another starting surface on the same held atoms. Getting there from this one may take several hops, which weren't calculated.", "energy_eV": {"r²SCAN+rVV10": 4.63, "RPBE": 3.32, "rev-vdW-DF2": 3.97, "HSE06": 4.39}}}]}, "the_modified_layer": {"about": "All in r²SCAN+rVV10, as means over each group. For the surface's own atoms, two numbers are the values before and after the modification. Bonds are judged by distance. A back bond joins two of the starting surface's atoms, other than H and terminal groups, and counts as broken once it's 25% longer or another atom has gone into it. ICOHP (more negative for a stronger covalent bond, and not a bond energy) and the bond order ICOBI come from our DFT code's own, still provisional projection, and compare only between bonds of the same elements. Bader's charges are left out where their basins are in doubt. Löwdin's depend on the projection, and show only trends.", "added_atoms": [{"atoms": "6 O, bonded to 2 Si", "height_over_those_Å": 0.23, "Bader_charge_e": -1.69, "Löwdin_charge_e": -0.81, "O–Si": {"length_Å": 1.62, "ICOHP_eV": -8.68, "ICOBI": 0.76}}, {"atoms": "2 O, bonded to 2 Si, with at least one of those over 0.6 Å above it", "height_over_those_Å": 0.06, "Bader_charge_e": -1.7, "Löwdin_charge_e": -0.81, "O–Si": {"length_Å": 1.622, "ICOHP_eV": -8.68, "ICOBI": 0.76}}], "lowest_and_highest_added_atom_over_the_starting_top_Å": [-3.19, 0.7], "mean_distance_to_the_nearest_like_added_atom_Å": {"O": 2.6}, "the_surface's_atoms": [{"atoms": "3 Si, bonded to 1 O of the added atoms", "rise_Å": 0.45, "Bader_charge_e": [0.67, 1.69], "change_of_Löwdin_charge_e": 0.59, "back_bonds_an_atom": {"before": 3.3, "kept": 1.3, "broken": 2.0, "new": {"Si": 0.3, "Ge": 0.3}}, "kept_back_bonds": {"to": "Ge, Si", "length_Å": [2.372, 2.433], "ICOHP_eV": [-5.54, -5.27], "ICOBI": [0.898, 0.854]}}, {"atoms": "1 lifted Si, bonded to 1 O of the added atoms", "rise_Å": 3.36, "Bader_charge_e": [0.09, 2.39], "change_of_Löwdin_charge_e": 1.14, "back_bonds_an_atom": {"before": 4.0, "kept": 0.0, "broken": 4.0, "new": {"Ge": 1.0}}}, {"atoms": "1 lifted Si, bonded to 2 O of the added atoms", "rise_Å": 1.9, "Bader_charge_e": [1.05, 2.53], "change_of_Löwdin_charge_e": 0.89, "back_bonds_an_atom": {"before": 3.0, "kept": 1.0, "broken": 2.0}, "kept_back_bonds": {"to": "Ge", "length_Å": [2.392, 2.435], "ICOHP_eV": [-5.4, -5.38], "ICOBI": [0.88, 0.807]}}, {"atoms": "2 lifted Si, bonded to 3 O of the added atoms", "rise_Å": 2.5, "Bader_charge_e": [0.56, 2.96], "change_of_Löwdin_charge_e": 1.38, "back_bonds_an_atom": {"before": 3.5, "kept": 0.5, "broken": 3.0}, "kept_back_bonds": {"to": "Ge", "length_Å": [2.401, 2.402], "ICOHP_eV": [-5.36, -5.73], "ICOBI": [0.884, 0.83]}}, {"atoms": "1 lifted Si, bonded to 4 O of the added atoms", "rise_Å": 1.64, "Bader_charge_e": [0.11, 3.36], "change_of_Löwdin_charge_e": 1.84, "back_bonds_an_atom": {"before": 4.0, "kept": 0.0, "broken": 4.0}}], "broken_back_bonds_in_the_cell": 21}, "levels_eV": {"about": "The edges are the highest filled and lowest empty levels on the mesh, from the vacuum over the top face. The whole slab's are often states of its untreated back, so the upper half's take only levels with a third or more of their weight above about the starting slab's middle, and can jump by 1 eV or more as a level crosses that share. They are a thin slab's, which may be surface states, and aren't the bulk's ionisation energy or electron affinity.", "edges": {"r²SCAN+rVV10": {"before": {"whole_slab": [-6.29, -5.0], "upper_half": [-6.29, -5.0]}, "after": {"whole_slab": [-5.74, -4.66], "upper_half": [-5.74, -4.66]}}, "HSE06": {"before": {"whole_slab": [-6.58, -4.89], "upper_half": [-6.58, -4.89]}, "after": {"whole_slab": [-5.97, -4.53], "upper_half": [-5.97, -4.53]}}}, "rise_of_the_vacuum_level_over_the_held_atoms'_potential": {"r²SCAN+rVV10": -0.6, "RPBE": -0.59, "rev-vdW-DF2": -0.57, "HSE06": -0.63}}, "other_structures": {"others_that_r²SCAN+rVV10_relaxed_to_within_0.01_to_0.2_eV_a_cell": 0, "some_with_other_sites_or_bonds (which needn't be the next lowest)": [{"r²SCAN+rVV10_energy_above_this_one_eV_a_cell": 1.68, "added_atoms": "3 O bonded to 2 Si; 3 O bonded to 2 Si, with at least one of those over 0.6 Å above it; 1 O bonded to 1 Ge and 1 Si; 1 O bonded to 1 Ge and 1 Si, with at least one of those over 0.6 Å above it. Broken bonds of the surface's own: 9."}]}, "structure": {"about": "Relaxed in r²SCAN+rVV10, in Cartesian Å, and without its 41 deepest atoms.", "cell": [[11.067, 0.0, 0.0], [0.0, 11.067, 0.0], [0.0, 0.0, 31.0]], "added": ["O 10.65 6.63 13.88", "O 1.58 8.26 13.82", "O 10.23 9.11 13.07", "O 8.69 5.57 12.50", "O 8.04 10.46 12.44", "O 6.26 6.33 11.84", "O 8.32 8.03 11.57", "O 8.06 5.95 9.99"], "others": ["Cl 10.66 8.73 15.98", "Cl 4.45 8.77 14.51", "Cl 10.20 3.80 14.40", "Si 11.06 8.17 14.09", "Cl 5.94 1.21 13.51", "Cl 3.87 5.38 13.38", "Si 2.91 8.93 13.19", "Si 10.19 5.32 13.05", "Cl 2.51 10.94 12.98", "Si 7.23 0.74 12.02", "Si 9.15 9.40 11.90", "Cl 8.60 2.25 11.83", "Ge 2.24 2.84 11.60", "Si 4.70 5.95 11.55", "Si 7.83 6.49 11.49", "Ge 0.73 4.87 11.28", "Ge 3.49 8.02 11.08", "Ge 3.96 4.06 10.10", "Ge 1.53 6.90 9.95", "Ge 10.26 10.27 9.95", "Ge 1.20 1.04 9.88", "Ge 6.28 0.55 9.86", "Si 4.64 9.64 9.61", "Cl 10.19 4.04 9.56", "Ge 5.46 2.67 8.72", "Ge 0.03 8.36 8.62", "Ge 8.32 11.02 8.56", "Si 2.86 10.89 8.48", "Ge 2.80 5.44 8.44", "Si 7.62 6.21 8.43", "Si 0.19 2.57 8.30", "Si 5.87 8.05 8.26", "Si 6.84 4.20 7.32", "Ge 9.60 6.96 7.18", "Si 9.58 1.44 7.14", "Si 1.42 9.64 7.13", "Ge 4.09 1.39 7.11", "Ge 4.17 6.90 7.06", "Si 1.41 4.12 7.00"]}, "run_times": ["r²SCAN+rVV10 relaxation of the starting surface in our DFT code, with other functionals' single points (80 atoms): 622 s on 16 vCPUs (AMD EPYC).", "r²SCAN+rVV10 relaxations of a gas in our DFT code, with other functionals' single points, 8 runs (1 to 3 atoms): 29 to 800 s each on 8 vCPUs (AMD EPYC).", "relaxations with the treatment undone, on the learned potential PET-MAD-S (1.6): 63 s on 16 vCPUs (AMD EPYC 9755).", "r²SCAN+rVV10 relaxations of the surfaces that products leave behind, in our DFT code, with other functionals' single points (78 atoms): 17,823 s on 16 vCPUs (AMD EPYC 9755).", "HSE06 single points in our DFT code, from r²SCAN+rVV10's states (78 atoms): 5,052 s on 32 vCPUs (AMD EPYC 9755).", "a look for atoms to remove, on the learned potential PET-MAD-S (1.6): 67 s on 16 vCPUs (Intel Xeon).", "basin hopping on the learned potentials PET-MAD-XS and PET-MAD-S (1.6), 5 runs (88 atoms): 1,308 to 3,477 s each on 16 vCPUs (AMD EPYC, Intel Xeon).", "random changes to structures, with no calculation: 5 s on 4 vCPUs (AMD EPYC).", "relaxations with a learned potential, and not DFT, 4 runs (88 atoms): 2 to 25 s each on one shared H100.", "r²SCAN+rVV10 relaxations of a coverage's candidates in our DFT code, with other functionals' single points, 2 runs (88 atoms): 1,775 to 9,691 s each on 16 vCPUs (AMD EPYC 9755, Intel Xeon 6975P-C).", "r²SCAN+rVV10 relaxations of the surfaces that products leave behind, in our DFT code, with other functionals' single points (86 atoms): 2,904 s on 32 vCPUs (AMD EPYC 9755).", "HSE06 single points in our DFT code, from r²SCAN+rVV10's states (86 atoms): 126 s on one H100.", "a look for atoms to remove, on the learned potential PET-MAD-S (1.6): 102 s on 32 vCPUs (AMD EPYC 9755)."]}